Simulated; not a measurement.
{"series": "Wet etching by water, with 3 further water molecules: Hf(OH)₃ bound to a metal through O", "what_changes": "the group that leaves", "about": "These values are gathered from the members' own records, and the series may have further members that aren't given here. A pair of members is compared in the methods that have both. The methods disagree on it if two put it in opposite orders, each by more than any stated margin, and it's otherwise too close to tell if one is within that margin. Signs are counted likewise. A percentage is null where the mean size is within the margin. Agreement between methods doesn't show that they're right.", "quantities": [{"quantity": "the free-energy barrier at 25 °C, in kJ/mol, as the largest rise from the separate reactants, their complex or an intermediate", "methods_and_checks": ["Each cluster is a free molecule, whose name gives the bond that breaks after a dash, or as atoms 1 and 2 of its SMILES, and one step's rate isn't a film's etch rate. The functionals' values are def2-TZVPD single points by PySCF 2.15.1, in SMD water unless another continuum is named, on B3LYP-D4's structures, which a learned potential proposed, and with B3LYP-D4's vibrations. Any CCSD(T) is Psi4 1.11's DLPNO, with MP2's correction to the basis limit and ωB97M-V's solvation. The separate reactants are the cluster alone, and the etchant with its waters, each at 1 mol/L but for water, which is pure. Every method's barrier is along the path whose top is the lowest found by ωB97M-V, though it may start from a minimum beside that path, and every method's highest free energy is on that same path, which needn't be the lowest by the other methods. These calculations missed their check against measurements. ωB97M-V's barriers are 13 kJ/mol (17%) off on average for molecules in water, and order 49 of 53 clearly different pairs rightly, but its differences are about as far off as the measured ones are large. Against films' etch rates it's 27 kJ/mol (30%) off for Si, Ge and their compounds, and 44 (54%) too low for metals' oxides. It orders only 24 of 35 clear pairs of films rightly, and wrongly makes nitride faster than silica in dilute HF, and Ge slower than Si in H₂O₂.", "A metal starts with at most four neighbours here, fewer than it has in many solids, and so may react far more easily than its film. Its levels include its uptake of water, which is taken to be fast, so they aren't like for like with a nonmetal's. It can take up only the case's own few waters, which it shares with any second metal, so it may still have too few."], "members": [{"member": "Hf(OH)₃–OHf(OH)₃", "note": "Hydrolysis.", "ωB97M-V": 65.8, "PBE0-D3(BJ)": 59.5, "r²SCAN-D4": 59.6, "LC-ωPBE-D3(BJ)": 65.4, "ωB97M-V in C-PCM": 67.3}, {"member": "Hf(OH)₃–OZr(OH)₃", "note": "Hydrolysis.", "ωB97M-V": 54.8, "PBE0-D3(BJ)": 47.6, "r²SCAN-D4": 47.0, "LC-ωPBE-D3(BJ)": 53.7, "ωB97M-V in C-PCM": 58.0}, {"member": "Hf(OH)₃–OTi(OH)₃", "note": "Hydrolysis.", "ωB97M-V": 76.4, "PBE0-D3(BJ)": 66.9, "r²SCAN-D4": 67.3, "LC-ωPBE-D3(BJ)": 74.5, "ωB97M-V in C-PCM": 92.3}, {"member": "Hf(OH)₃–OAl(OH)₂(H₂O)", "note": "Hydrolysis.", "ωB97M-V": 55.0, "PBE0-D3(BJ)": 57.0, "r²SCAN-D4": 50.5, "LC-ωPBE-D3(BJ)": 58.3, "ωB97M-V in C-PCM": 66.0}, {"member": "Hf(OH)₃–OY(OH)₂(H₂O)", "note": "Hydrolysis.", "ωB97M-V": 42.1, "PBE0-D3(BJ)": 50.6, "r²SCAN-D4": 45.6, "LC-ωPBE-D3(BJ)": 46.5, "ωB97M-V in C-PCM": 41.0}], "agreement": {"margin": 4.0, "all methods": {"on_each_member's_sign": {"agree": 5, "disagree": 0}, "on_each_pair's_order": {"agree": 7, "disagree": 0, "too_close_to_tell": 3}}, "PBE0-D3(BJ) against ωB97M-V": {"on_each_member's_sign": {"agree": 5, "disagree": 0}, "on_each_pair's_order": {"agree": 7, "disagree": 0, "too_close_to_tell": 3}, "mean_difference": -2.5, "mean_absolute_difference_as_percent_of_the_mean_size": 11.4, "mean_absolute_difference_in_changes_between_members_as_percent_of_their_mean_size": 56.8}, "r²SCAN-D4 against ωB97M-V": {"on_each_member's_sign": {"agree": 5, "disagree": 0}, "on_each_pair's_order": {"agree": 8, "disagree": 0, "too_close_to_tell": 2}, "mean_difference": -4.82, "mean_absolute_difference_as_percent_of_the_mean_size": 10.6, "mean_absolute_difference_in_changes_between_members_as_percent_of_their_mean_size": 35.8}, "LC-ωPBE-D3(BJ) against ωB97M-V": {"on_each_member's_sign": {"agree": 5, "disagree": 0}, "on_each_pair's_order": {"agree": 9, "disagree": 0, "too_close_to_tell": 1}, "mean_difference": 0.86, "mean_absolute_difference_as_percent_of_the_mean_size": 3.8, "mean_absolute_difference_in_changes_between_members_as_percent_of_their_mean_size": 21.4}, "ωB97M-V in C-PCM against ωB97M-V": {"on_each_member's_sign": {"agree": 5, "disagree": 0}, "on_each_pair's_order": {"agree": 8, "disagree": 0, "too_close_to_tell": 2}, "mean_difference": 6.1, "mean_absolute_difference_as_percent_of_the_mean_size": 11.1, "mean_absolute_difference_in_changes_between_members_as_percent_of_their_mean_size": 54.6}}}, {"quantity": "the path's highest free energy above the separate reactants at 25 °C, in kJ/mol", "methods_and_checks": ["Each cluster is a free molecule, whose name gives the bond that breaks after a dash, or as atoms 1 and 2 of its SMILES, and one step's rate isn't a film's etch rate. The functionals' values are def2-TZVPD single points by PySCF 2.15.1, in SMD water unless another continuum is named, on B3LYP-D4's structures, which a learned potential proposed, and with B3LYP-D4's vibrations. Any CCSD(T) is Psi4 1.11's DLPNO, with MP2's correction to the basis limit and ωB97M-V's solvation. The separate reactants are the cluster alone, and the etchant with its waters, each at 1 mol/L but for water, which is pure. Every method's barrier is along the path whose top is the lowest found by ωB97M-V, though it may start from a minimum beside that path, and every method's highest free energy is on that same path, which needn't be the lowest by the other methods. These calculations missed their check against measurements. ωB97M-V's barriers are 13 kJ/mol (17%) off on average for molecules in water, and order 49 of 53 clearly different pairs rightly, but its differences are about as far off as the measured ones are large. Against films' etch rates it's 27 kJ/mol (30%) off for Si, Ge and their compounds, and 44 (54%) too low for metals' oxides. It orders only 24 of 35 clear pairs of films rightly, and wrongly makes nitride faster than silica in dilute HF, and Ge slower than Si in H₂O₂.", "A metal starts with at most four neighbours here, fewer than it has in many solids, and so may react far more easily than its film. Its levels include its uptake of water, which is taken to be fast, so they aren't like for like with a nonmetal's. It can take up only the case's own few waters, which it shares with any second metal, so it may still have too few."], "members": [{"member": "Hf(OH)₃–OHf(OH)₃", "ωB97M-V": -47.6, "PBE0-D3(BJ)": -23.0, "r²SCAN-D4": -44.7, "LC-ωPBE-D3(BJ)": -44.4, "ωB97M-V in C-PCM": -89.4}, {"member": "Hf(OH)₃–OZr(OH)₃", "ωB97M-V": -46.6, "PBE0-D3(BJ)": -23.5, "r²SCAN-D4": -46.1, "LC-ωPBE-D3(BJ)": -43.9, "ωB97M-V in C-PCM": -87.1}, {"member": "Hf(OH)₃–OTi(OH)₃", "ωB97M-V": 17.1, "PBE0-D3(BJ)": 18.5, "r²SCAN-D4": 8.0, "LC-ωPBE-D3(BJ)": 16.4, "ωB97M-V in C-PCM": 6.3}, {"member": "Hf(OH)₃–OAl(OH)₂(H₂O)", "ωB97M-V": -28.6, "PBE0-D3(BJ)": -13.0, "r²SCAN-D4": -31.0, "LC-ωPBE-D3(BJ)": -21.5, "ωB97M-V in C-PCM": -48.5}, {"member": "Hf(OH)₃–OY(OH)₂(H₂O)", "ωB97M-V": -68.5, "PBE0-D3(BJ)": -40.8, "r²SCAN-D4": -60.6, "LC-ωPBE-D3(BJ)": -62.8, "ωB97M-V in C-PCM": -107.1}], "agreement": {"margin": 4.0, "all methods": {"on_each_member's_sign": {"agree": 5, "disagree": 0}, "on_each_pair's_order": {"agree": 9, "disagree": 0, "too_close_to_tell": 1}}, "PBE0-D3(BJ) against ωB97M-V": {"on_each_member's_sign": {"agree": 5, "disagree": 0}, "on_each_pair's_order": {"agree": 9, "disagree": 0, "too_close_to_tell": 1}, "mean_difference": 18.5, "mean_absolute_difference_as_percent_of_the_mean_size": 44.3, "mean_absolute_difference_in_changes_between_members_as_percent_of_their_mean_size": 32.4}, "r²SCAN-D4 against ωB97M-V": {"on_each_member's_sign": {"agree": 5, "disagree": 0}, "on_each_pair's_order": {"agree": 9, "disagree": 0, "too_close_to_tell": 1}, "mean_difference": -0.04, "mean_absolute_difference_as_percent_of_the_mean_size": 10.9, "mean_absolute_difference_in_changes_between_members_as_percent_of_their_mean_size": 20.7}, "LC-ωPBE-D3(BJ) against ωB97M-V": {"on_each_member's_sign": {"agree": 5, "disagree": 0}, "on_each_pair's_order": {"agree": 9, "disagree": 0, "too_close_to_tell": 1}, "mean_difference": 3.6, "mean_absolute_difference_as_percent_of_the_mean_size": 9.3, "mean_absolute_difference_in_changes_between_members_as_percent_of_their_mean_size": 9.8}, "ωB97M-V in C-PCM against ωB97M-V": {"on_each_member's_sign": {"agree": 5, "disagree": 0}, "on_each_pair's_order": {"agree": 9, "disagree": 0, "too_close_to_tell": 1}, "mean_difference": -30.3, "mean_absolute_difference_as_percent_of_the_mean_size": 72.7, "mean_absolute_difference_in_changes_between_members_as_percent_of_their_mean_size": 43.4}}}, {"quantity": "the free energy of the whole reaction with the neutral reagent, between separate molecules with no explicit water at 25 °C, in kJ/mol", "methods_and_checks": ["Each cluster is a free molecule, whose name gives the bond that breaks after a dash, or as atoms 1 and 2 of its SMILES, and one step's rate isn't a film's etch rate. The functionals' values are def2-TZVPD single points by PySCF 2.15.1, in SMD water unless another continuum is named, on B3LYP-D4's structures, which a learned potential proposed, and with B3LYP-D4's vibrations. Any CCSD(T) is Psi4 1.11's DLPNO, with MP2's correction to the basis limit and ωB97M-V's solvation. The separate reactants are the cluster alone, and the etchant with its waters, each at 1 mol/L but for water, which is pure.", "Against eight measured equilibria, ωB97M-V's net reactions are 28 kJ/mol (109%) too favourable for the four in which HF replaces a borate's OH, and 6 (47%) off on average for the rest."], "members": [{"member": "Hf(OH)₃–OHf(OH)₃", "ωB97M-V": 4.7, "PBE0-D3(BJ)": 6.4, "r²SCAN-D4": 6.4, "LC-ωPBE-D3(BJ)": 4.1, "CCSD(T)": 12.6, "ωB97M-V in C-PCM": 1.8}, {"member": "Hf(OH)₃–OZr(OH)₃", "ωB97M-V": 3.1, "PBE0-D3(BJ)": 5.5, "r²SCAN-D4": 5.6, "LC-ωPBE-D3(BJ)": 3.0, "CCSD(T)": 12.4, "ωB97M-V in C-PCM": -0.4}, {"member": "Hf(OH)₃–OTi(OH)₃", "ωB97M-V": 13.5, "PBE0-D3(BJ)": 16.0, "r²SCAN-D4": 15.8, "LC-ωPBE-D3(BJ)": 14.1, "CCSD(T)": 25.1, "ωB97M-V in C-PCM": 9.1}, {"member": "Hf(OH)₃–OAl(OH)₂(H₂O)", "ωB97M-V": 12.1, "PBE0-D3(BJ)": 16.4, "r²SCAN-D4": 16.1, "LC-ωPBE-D3(BJ)": 14.0, "CCSD(T)": 16.6, "ωB97M-V in C-PCM": 16.5}, {"member": "Hf(OH)₃–OY(OH)₂(H₂O)", "ωB97M-V": 10.3, "PBE0-D3(BJ)": 15.0, "r²SCAN-D4": 15.1, "LC-ωPBE-D3(BJ)": 10.7, "CCSD(T)": 18.9, "ωB97M-V in C-PCM": 16.4}], "agreement": {"margin": 4.0, "all methods": {"on_each_member's_sign": {"agree": 3, "disagree": 0, "too_close_to_tell": 2}, "on_each_pair's_order": {"agree": 5, "disagree": 2, "too_close_to_tell": 3}}, "PBE0-D3(BJ) against ωB97M-V": {"on_each_member's_sign": {"agree": 4, "disagree": 0, "too_close_to_tell": 1}, "on_each_pair's_order": {"agree": 6, "disagree": 0, "too_close_to_tell": 4}, "mean_difference": 3.12, "mean_absolute_difference_as_percent_of_the_mean_size": 35.7, "mean_absolute_difference_in_changes_between_members_as_percent_of_their_mean_size": 28.0}, "r²SCAN-D4 against ωB97M-V": {"on_each_member's_sign": {"agree": 4, "disagree": 0, "too_close_to_tell": 1}, "on_each_pair's_order": {"agree": 6, "disagree": 0, "too_close_to_tell": 4}, "mean_difference": 3.06, "mean_absolute_difference_as_percent_of_the_mean_size": 35.0, "mean_absolute_difference_in_changes_between_members_as_percent_of_their_mean_size": 28.0}, "LC-ωPBE-D3(BJ) against ωB97M-V": {"on_each_member's_sign": {"agree": 4, "disagree": 0, "too_close_to_tell": 1}, "on_each_pair's_order": {"agree": 6, "disagree": 0, "too_close_to_tell": 4}, "mean_difference": 0.44, "mean_absolute_difference_as_percent_of_the_mean_size": 8.2, "mean_absolute_difference_in_changes_between_members_as_percent_of_their_mean_size": 20.2}, "CCSD(T) against ωB97M-V": {"on_each_member's_sign": {"agree": 4, "disagree": 0, "too_close_to_tell": 1}, "on_each_pair's_order": {"agree": 5, "disagree": 0, "too_close_to_tell": 5}, "mean_difference": 8.38, "mean_absolute_difference_as_percent_of_the_mean_size": 95.9, "mean_absolute_difference_in_changes_between_members_as_percent_of_their_mean_size": 55.3}, "ωB97M-V in C-PCM against ωB97M-V": {"on_each_member's_sign": {"agree": 3, "disagree": 0, "too_close_to_tell": 2}, "on_each_pair's_order": {"agree": 6, "disagree": 0, "too_close_to_tell": 4}, "mean_difference": -0.06, "mean_absolute_difference_as_percent_of_the_mean_size": 48.7, "mean_absolute_difference_in_changes_between_members_as_percent_of_their_mean_size": 102.5}}}]}